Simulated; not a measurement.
{"material": "amorphous Si₆₅Sr₃₅ oxynitride with 59% N", "family": "silicate glasses and oxynitrides", "design": {"base": "Si", "second": "Sr", "second_percent": 35, "third": null, "third_percent": 0, "fourth": null, "fourth_percent": 0, "nitrogen": 59}, "nominal_atomic_percent": {"N": 33.06, "O": 22.97, "Si": 28.58, "Sr": 15.39}, "method": "One cell of this glass, which learned potentials quenched from the melt and DFT then relaxed. One cell's values scatter about the glass's. Springs kept the hot anions from pairing. So fast a quench leaves more disorder than a real glass has, and the composition may really crystallise or unmix. VASP then calculated the cells in r²SCAN+rVV10 at one k-point, without spin. A cell counts as relaxed if no force is over 0.15 eV/Å. A learned potential proposes how the ions follow a strain or a field, and directions in which it slides are pinned. That can leave one cell's modulus a fifth too high. The moduli are Voigt's averages, an upper bound. Neighbours are counted within 1.32 times the cation's usual distance to its three nearest anions, and their means are over the cations. The mean bond length averages each kind of bond's median. The formation energy is from the elements' crystals and molecules, whose runs had their own cutoff and k-meshes, with no correction. The electrons' responses are plain r²SCAN's. The spectrum is of independent electrons on a finer mesh, with the empty bands raised by HSE06's shift. Tauc's line is fitted where α is 30,000 to 200,000 per cm, and no gap is given where it ends well below the cells' lowest transitions. The index is at 633 nm, from ε∞ in a finite field, with that spectrum's dispersion.", "check_against_measurements": {"summary": "Against measurements on dense films and bulk glasses of oxides and oxynitrides, this method's mean error, and its root-mean-square error in a change, were: density 1% low and 5% (45 cases); Young's modulus 18% low and 21% (29 cases); index 1% high and 3% (34 cases); dielectric constant κ 3% low and 37% (76 cases); Tauc gap 13% low and 23% (31 cases, and 1 with no value). Over amorphous materials of all sorts, they were 1% high and 2% for 50 bond lengths, and 1% high and 13% for 53 coordination numbers. No formation energy or thermal conductivity was compared.", "properties": {"density": {"bar": "met", "least_change_taken_as_resolved": "12%"}, "Young's modulus": {"bar": "missed, with an error in a change of 21% (23% among films), against a bar of 11% and 64% for predicting no change", "least_change_taken_as_resolved": "26%"}, "refractive index": {"bar": "missed, with an error in a change of 4.1% among films, against a bar of 3.5% and 19% for predicting no change", "least_change_taken_as_resolved": "7%"}, "dielectric constant κ": {"bar": "missed, with an error in a change of 37% (45% among films), against a bar of 15% and 90% for predicting no change", "least_change_taken_as_resolved": "45%"}, "Tauc gap": {"bar": "missed, with an error in a change of 23%, against a bar of 9% and 39% for predicting no change", "least_change_taken_as_resolved": "26%"}, "mean bond length": {"bar": "missed, with an error in a change of 2.7% among films, against a bar of 2% and 22% for predicting no change", "least_change_taken_as_resolved": "4%"}, "mean coordination number": {"bar": "missed, with an error in a change of 13% (15% among films), against a bar of 10% and 69% for predicting no change", "least_change_taken_as_resolved": "17%"}}}, "atoms_in_the_cell": {"N": 34, "O": 23, "Si": 29, "Sr": 16}, "density_g_per_cm3": 3.513, "youngs_modulus_gpa": 98.173, "mean_coordination": 5.022, "mean_bond_length_angstrom": 2.196, "formation_energy_ev_per_atom": -1.954, "bulk_modulus_gpa": 77.013, "shear_modulus_gpa": 38.124, "failures": [], "structure_from_the_learned_potential": {"cubic_cell_side_angstrom": 11.331, "positions_angstrom": {"N": [[0.952, 1.98, 9.785], [6.775, 8.373, 9.512], [8.849, 1.783, 4.803], [10.627, 6.011, 3.533], [8.072, 6.006, 2.312], [4.221, 2.625, 3.406], [1.245, 5.963, 5.415], [0.253, 8.589, 4.647], [4.811, 3.503, 7.554], [8.784, 0.344, 7.348], [7.794, 10.478, 4.243], [8.476, 4.493, 4.701], [4.21, 7.68, 9.683], [2.568, 1.407, 7.481], [4.192, 4.776, 5.121], [4.231, 1.931, 9.765], [5.396, 9.159, 4.908], [5.173, 9.764, 0.22], [4.7, 4.523, 10.794], [2.137, 9.379, 9.053], [8.503, 4.329, 7.427], [0.296, 0.212, 0.612], [2.13, 8.4, 0.348], [0.532, 7.84, 7.253], [8.282, 5.869, 9.964], [3.658, 8.701, 2.697], [1.738, 6.506, 9.456], [2.922, 8.253, 5.717], [10.435, 2.478, 0.74], [7.089, 2.621, 2.818], [11.014, 1.627, 7.224], [1.444, 6.934, 2.695], [6.194, 6.908, 0.396], [1.852, 4.147, 3.361]], "O": [[1.363, 3.836, 7.871], [6.451, 2.933, 5.47], [8.493, 6.766, 7.329], [11.115, 10.437, 8.005], [8.281, 6.826, 4.944], [9.387, 0.423, 2.384], [6.324, 5.486, 6.272], [10.61, 5.606, 8.529], [3.649, 6.274, 1.3], [8.41, 8.057, 0.434], [5.095, 2.284, 0.987], [0.467, 1.217, 3.098], [3.129, 10.687, 4.464], [10.553, 8.662, 2.231], [5.154, 0.734, 7.414], [9.897, 0.707, 9.862], [5.602, 10.675, 2.676], [3.276, 11.198, 1.534], [6.856, 2.683, 10.522], [6.858, 8.392, 2.693], [10.918, 8.195, 9.397], [10.253, 11.21, 5.068], [5.511, 4.713, 2.046]], "Si": [[11.104, 1.449, 10.841], [0.307, 6.839, 8.689], [7.456, 7.347, 1.605], [10.164, 0.447, 8.285], [5.385, 4.063, 6.09], [8.017, 5.515, 6.169], [3.341, 3.896, 4.024], [2.682, 7.562, 1.703], [7.729, 2.998, 4.345], [7.654, 7.337, 10.452], [5.515, 3.073, 2.4], [3.712, 9.134, 4.485], [4.369, 10.014, 1.684], [2.556, 7.957, 10.067], [5.433, 8.409, 10.596], [8.954, 5.605, 8.451], [4.131, 1.903, 8.041], [1.226, 2.23, 8.11], [6.481, 9.652, 3.704], [0.65, 9.122, 8.405], [10.799, 1.18, 1.824], [1.282, 7.675, 5.667], [9.68, 1.09, 6.126], [1.074, 5.607, 3.759], [11.252, 7.664, 3.243], [8.993, 0.224, 3.967], [8.945, 5.84, 3.718], [5.009, 5.592, 0.719], [5.221, 2.881, 10.722]], "Sr": [[2.865, 5.573, 7.155], [1.31, 10.192, 2.611], [2.032, 4.315, 10.404], [9.305, 8.895, 6.029], [5.604, 6.635, 4.089], [8.471, 4.082, 0.638], [10.893, 4.185, 6.203], [2.712, 11.313, 10.47], [1.328, 11.198, 5.867], [5.811, 5.682, 8.871], [2.372, 2.05, 1.859], [5.137, 0.737, 4.916], [7.174, 2.139, 8.103], [10.573, 9.318, 0.09], [4.526, 9.436, 7.612], [6.989, 0.537, 0.939]]}}, "structure_relaxed_by_dft": {"cubic_cell_side_angstrom": 11.31, "positions_angstrom": {"N": [[0.93, 1.933, 9.682], [6.743, 8.376, 9.484], [8.861, 1.787, 4.759], [10.603, 6.045, 3.593], [8.078, 6.008, 2.279], [4.189, 2.623, 3.403], [1.275, 5.955, 5.414], [0.278, 8.611, 4.713], [4.805, 3.485, 7.557], [8.781, 0.273, 7.253], [7.802, 10.465, 4.233], [8.448, 4.503, 4.684], [4.203, 7.632, 9.708], [2.59, 1.367, 7.427], [4.184, 4.766, 5.117], [4.123, 1.99, 9.774], [5.405, 9.145, 4.906], [5.151, 9.753, 0.235], [4.739, 4.532, 10.792], [2.116, 9.317, 9.054], [8.46, 4.317, 7.406], [0.258, 0.211, 0.545], [2.096, 8.382, 0.357], [0.533, 7.781, 7.277], [8.268, 5.875, 9.934], [3.636, 8.722, 2.711], [1.74, 6.438, 9.484], [2.939, 8.237, 5.745], [10.396, 2.5, 0.666], [7.07, 2.609, 2.814], [11.002, 1.585, 7.156], [1.421, 6.981, 2.724], [6.186, 6.921, 0.409], [1.84, 4.165, 3.341]], "O": [[1.383, 3.791, 7.766], [6.447, 2.928, 5.466], [8.523, 6.756, 7.298], [11.071, 10.384, 8.059], [8.208, 6.841, 4.913], [9.345, 0.44, 2.312], [6.297, 5.487, 6.27], [10.603, 5.524, 8.512], [3.667, 6.305, 1.359], [8.411, 8.083, 0.409], [5.074, 2.285, 0.992], [0.45, 1.284, 3.013], [3.12, 10.672, 4.499], [10.462, 8.701, 2.342], [5.178, 0.725, 7.473], [9.793, 0.791, 9.781], [5.587, 10.687, 2.683], [3.243, 11.202, 1.542], [6.821, 2.613, 10.484], [6.853, 8.4, 2.674], [10.87, 8.102, 9.417], [10.279, 11.177, 4.969], [5.492, 4.712, 2.073]], "Si": [[11.049, 1.457, 10.749], [0.315, 6.76, 8.702], [7.464, 7.358, 1.59], [10.127, 0.431, 8.236], [5.373, 4.05, 6.092], [7.992, 5.515, 6.149], [3.323, 3.904, 4.017], [2.669, 7.583, 1.727], [7.723, 2.995, 4.333], [7.665, 7.357, 10.405], [5.496, 3.061, 2.41], [3.717, 9.123, 4.505], [4.346, 10.024, 1.697], [2.547, 7.905, 10.066], [5.417, 8.382, 10.614], [8.947, 5.578, 8.426], [4.118, 1.896, 8.046], [1.224, 2.182, 8.018], [6.48, 9.656, 3.694], [0.613, 9.053, 8.44], [10.757, 1.206, 1.747], [1.296, 7.657, 5.699], [9.695, 1.047, 6.052], [1.072, 5.624, 3.756], [11.214, 7.7, 3.318], [8.987, 0.233, 3.902], [8.916, 5.856, 3.709], [5.001, 5.606, 0.741], [5.197, 2.874, 10.711]], "Sr": [[2.887, 5.61, 7.138], [1.287, 10.255, 2.677], [2.16, 4.156, 10.206], [9.25, 8.914, 6.013], [5.605, 6.617, 4.066], [8.423, 4.063, 0.612], [10.87, 4.178, 6.159], [2.658, 11.267, 10.455], [1.354, 11.006, 5.98], [5.818, 5.685, 8.858], [2.356, 2.106, 1.798], [5.097, 0.751, 4.945], [7.212, 2.093, 8.084], [10.675, 9.199, 0.164], [4.651, 9.415, 7.654], [6.977, 0.523, 0.884]]}}, "run_times": ["melt and quench on the learned potential PET-MAD-S 1.6 (with VASP's single points, to correct its pressure), 6 runs (98 to 103 atoms): 5,401 to 7,709 s each on 4 vCPUs (AMD EPYC).", "r²SCAN+rVV10 relaxation in VASP, 6 runs (98 to 103 atoms): 229 to 1,197 s each on 16 vCPUs (AMD EPYC, Intel Xeon).", "r²SCAN response to a field in VASP, 4 runs (98 to 102 atoms): 790 to 1,811 s each on 16 vCPUs (AMD EPYC, Intel Xeon).", "r²SCAN+rVV10 force constants in VASP, 4 runs (98 to 102 atoms): 509 to 974 s each on 16 vCPUs (AMD EPYC, Intel Xeon).", "r²SCAN+rVV10 elastic constants in VASP, 6 runs (98 to 103 atoms): 538 to 1,644 s each on 16 vCPUs (AMD EPYC, Intel Xeon).", "HSE06 levels in VASP, 4 runs (98 to 102 atoms): 187 to 261 s each on 16 vCPUs (AMD EPYC).", "r²SCAN optical spectrum in VASP, 4 runs (98 to 102 atoms): 465 to 752 s each on 16 vCPUs (AMD EPYC, Intel Xeon)."]}